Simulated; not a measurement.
{"formula": "Ta2Nb3Fe", "space_group": "Cmmm", "property": "magnetic ordering temperature, exchange couplings and magnons", "method": {"name": "r²SCAN linear response, with a classical Monte Carlo", "program": "The DFT code and UppASD 6.0.2"}, "notes": ["The spins are turned slightly, with all the electrons free to relax, and the energy is mapped on E = −Σ J e·e over pairs of unit vectors, so a positive J favours parallel spins.", "The model leaves out anisotropy, which can hold a collinear order against a small gain.", "The Curie–Weiss temperature is much rougher than an ordering temperature, and can have the wrong sign where couplings compete.", "A coupling's neighbours are the number of such pairs that an atom of its first site has, on average.", "An element's sites are numbered as they come in the structure.", "The values leave out spin–orbit coupling.", "The remaining notes are on the crystal's structure and ground state.", "r²SCAN puts the magnetic metals Cr, Fe and Co too low in energy beside many of their compounds, so one that has been made can seem unstable, most of all where that element is among its competing phases.", "r²SCAN can give a metal moments that are too large, or that the real one lacks, and can choose the wrong order."], "caution": "Some of these results are doubtful; see the notes after them.", "values": {"neel_temperature_K": null, "mean_field_temperature_K": null, "curie_weiss_temperature_K": 260, "model_keeps_the_order": false, "magnon_bandwidth_meV": null, "mean_spins_by_hirshfeld_partitioning_μB": {"Fe": 1.88}, "chief_couplings": [{"pair": "Fe–Fe", "distance_Å": 3.26, "neighbours": 2, "spins": "parallel", "J_meV": 45.0}, {"pair": "Fe–Fe", "distance_Å": 4.67, "neighbours": 2, "spins": "parallel", "J_meV": 1.1}, {"pair": "Fe–Fe", "distance_Å": 5.69, "neighbours": 4, "spins": "parallel", "J_meV": -0.9}, {"pair": "Fe–Fe", "distance_Å": 8.01, "neighbours": 4, "spins": "parallel", "J_meV": -1.6}, {"pair": "Fe–Fe", "distance_Å": 9.6, "neighbours": 8, "spins": "opposed", "J_meV": -0.9}, {"pair": "Fe–Fe", "distance_Å": 9.66, "neighbours": 4, "spins": "opposed", "J_meV": -4.2}]}, "structure": {"cell": {"a": 4.666, "b": 13.311, "c": 3.256}, "sites": [["Ta", "4i", 0, 0.3397, 0], ["Nb", "2a", 0, 0, 0], ["Nb", "4j", 0, 0.1641, 0.5], ["Fe", "2c", 0.5, 0, 0.5]], "relaxed_in": "r²SCAN", "starting_structure": "a calculated one from the Alexandria database"}, "ground_state": {"method": "r²SCAN", "program": "dft", "energy_above_hull_meV_per_atom": 74, "magnetic_order": "antiferromagnetic"}, "notes_on_the_results": {"notes": ["In this calculation it is a metal. The moments on Ta (0.22 μB) and Nb1 (0.41 μB) count as induced, and not as spins. Induced moments are by Hirshfeld's partitioning. The spins of Fe are given the atoms' own moments, by Hirshfeld's partitioning, since the DFT code's figure for the moment that turns with each is much smaller, or of the other sign. The magnons depend on that choice, and are rough.", "All of one atom's couplings add up to: Fe +114 meV. In such a sum each counts as positive where it favours this order. The model fades them out between 12 and 24 Å, and each sum is of the faded ones, though the chief couplings are given whole. In the model, parallel spins lie 23 meV per spin above this order, with the structure held.", "Cooled in UppASD, the model ends in a spiral or canted state, 3.3 meV per spin below this order. That gain is 5.4% of the cooled state's energy. In that state the Fe–Fe pairs at 8.01 Å that are parallel in this order have a mean cosine of −0.60, and the Fe–Fe pairs at 9.60 Å that are opposed in this order have a mean cosine of +0.45.", "In a classical Monte Carlo (UppASD) the cooled state orders at 275 K, against 464 K in mean field. Since that state isn't the collinear order that was calculated, neither of its temperatures is given as a value. Couplings from small turns may not hold so far from the calculated order, so they suggest only that turning some spins would lower it.", "The response is on a k-mesh of 486 points, with a smearing of 0.1 eV.", "A metal's distant couplings converge slowly. In our test on 142 metals of up to 16 atoms, by the force theorem, a k-mesh 1.5 times as fine, with the couplings faded out by 36 Å, changed the mean-field temperature by a median 1%. It changed those stiffnesses and magnon speeds that we would give as values by a median 3%, and one in ten by over 14%, and it reversed the order's stability against small turns in 9 of the metals."]}, "run_times": {"this_property": ["r²SCAN single point (12 atoms, 70 k-points, spin-polarised, light settings): 16 s on 4 vCPUs (Intel Xeon).", "r²SCAN single point with exchange couplings (12 atoms, 486 k-points, spin-polarised): 3.5 min on 16 vCPUs (Intel Xeon).", "UppASD, classical Heisenberg Monte Carlo temperature scan with the model's ground state (2 spins and 582 couplings per cell, supercells of some thousands of spins): 6.4 min on 2 vCPUs (AMD EPYC).", "Together these used 69 vCPU-minutes."]}}